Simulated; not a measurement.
{"formula": "Bi2Ge2Se5", "space_group": "P-3m1", "property": "relaxed structure and formation energy", "method": {"name": "r²SCAN+rVV10", "program": "dft", "known_error": "On layered crystals in our tests, it missed measured formation enthalpies by 0.08 eV per atom and volumes by 1.9% on average. Its competing phases and elements may have used one too. Put on one zero, their energies agreed within 0.13 meV per atom in nine of ten, but about one magnetic run in fifty ended in another state."}, "notes": ["A learned potential took the relaxation's first steps, and DFT finished it. No distortion of lower symmetry was looked for, except any that an order of spins or orbitals brings, so the crystal may be unstable against one.", "The values with spin–orbit coupling rest on a further run, with no atom moved. All the others leave it out. In our tests on four compounds of Pb, formation energies lay 0.12 eV per atom below measured enthalpies on average without the coupling, and 0.03 below with it.", "The hull is built from a list of measured and predicted phases of these elements, in the same method. Most of those were relaxed by a learned potential and then loosely by DFT, which in a few left the potential's cell as it was.", "Without spin–orbit coupling, which lowers free atoms of Tl, Pb, Bi and Po, the cohesive energy is too high.", "A label such as Se1 counts that element's sites, in the structure's order.", "The formation energy is relative to rhombohedral Bi, diamond Ge and trigonal Se.", "Our list of phases has no other structure of this formula, so none was compared.", "Its two gaps alone don't show whether spin–orbit coupling has inverted the bands.", "Without spin–orbit coupling, the gap in r²SCAN+rVV10 of a compound of Pb, Bi or Po can be far wider than the real one, as it is in PbTe and Bi₂Te₃.", "With spin–orbit coupling a gap in r²SCAN+rVV10 is usually too narrow, unless the bands are inverted, so it needn't be nearer the real one than the gap without."], "caution": "Some of these results are doubtful; see the notes after them.", "values": {"formation_energy_eV_per_atom": -0.31, "energy_above_hull_meV_per_atom": 41, "cohesive_energy_eV_per_atom": 3.28, "band_gap_eV": 0.6, "gap_is_direct": true, "least_direct_gap_eV": 0.6, "density_g_per_cm3": 6.83, "volume_Å3_per_atom": 25.89, "magnetic_order": "none", "formation_energy_with_spin_orbit_eV_per_atom": -0.254, "band_gap_with_spin_orbit_eV": 0.23, "least_direct_gap_with_spin_orbit_eV": 0.23, "dimensions_of_bonding": 2, "is_polar": false, "nearest_neighbours_Å": {"Ge–Se": 2.81, "Bi–Se": 2.84}, "neighbours": {"Bi": "6 Se (3 at 2.84 and 3 at 3.08 Å) [BiSe₆ octahedron, angles 83 to 93°]", "Ge": "6 Se (3 at 2.81 and 3 at 2.83 Å) [GeSe₆ octahedron]", "Se1": "6 Ge at 2.83 Å", "Se2": "3 Bi at 2.84 Å", "Se3": "3 Ge at 2.81 Å and 3 Bi at 3.08 Å"}, "shortest_distances_of_other_pairs_Å": {"Ge–Ge": 3.95}, "lowest_mixture_of_other_formulas": [{"formula": "Bi2Se3", "space_group": "R-3m", "share_of_atoms": 0.556, "formation_energy_eV_per_atom": -0.439, "structure_is_from": "the Materials Project"}, {"formula": "GeSe", "space_group": "R-3m", "share_of_atoms": 0.444, "formation_energy_eV_per_atom": -0.242, "structure_is_from": "Alexandria"}], "energy_above_that_mixture_meV_per_atom": 41}, "structure": {"cell": {"a": 4.061, "c": 16.313}, "sites": [["Bi", "2c", 0, 0, 0.3151], ["Ge", "2d", "1/3", "2/3", 0.0974], ["Se", "1a", 0, 0, 0], ["Se", "2d", "1/3", "2/3", 0.4128], ["Se", "2d", "1/3", "2/3", 0.8072]], "relaxed_in": "r²SCAN+rVV10", "before_relaxation": {"source": "a calculated one, made by putting other elements into a structure from the Materials Project or the Crystallography Open Database and relaxing it with the learned potential PET-OMat", "space_group": "P-3m1", "cell": {"a": 4.109, "c": 16.774}, "sites": [["Bi", "2c", 0, 0, 0.3082], ["Ge", "2d", "1/3", "2/3", 0.0959], ["Se", "1a", 0, 0, 0], ["Se", "2d", "1/3", "2/3", 0.4036], ["Se", "2d", "1/3", "2/3", 0.8122]]}}, "notes_on_the_results": {"notes": ["With a gap as narrow as this crystal's, r²SCAN+rVV10 can put the wrong valley lowest, as it does in Ge.", "Through its 6 Se, Bi shares edges with 6 Bi and 3 Ge, and corners with 3 Ge. Through its 6 Se, Ge shares edges with 3 Bi and 9 Ge, and corners with 3 Bi and 3 Ge (Ge–Se–Ge 180°).", "The strongest bonds, judged by their lengths, form layers, and the shortest contact between those is Se–Se at 3.69 Å.", "The GeSe in the mixture lies 29 meV per atom below a measured form, which is in space group Pnma (COD 1528768).", "The relaxed crystal is itself among the listed phases, one built by analogy.", "No moments survive from a start with parallel spins.", "The band gap is direct, at Γ."]}, "run_times": {"relaxation_and_ground_state": ["r²SCAN+rVV10 single point, 2 runs (9 atoms, 72 k-points): 5 s and 8 s (spin-polarised) on 4 vCPUs (AMD EPYC 9R45).", "r²SCAN+rVV10 relaxation, 2 runs (9 atoms): 14 s (225 k-points, 5 steps) and 30 s (98 k-points, 6 steps) on 4 vCPUs.", "r²SCAN+rVV10 single point with band energies, 3 runs (9 atoms, 144 k-points): from 11 s (bands at 20 k-points) to 19 s (bands at 95 k-points) on 4 vCPUs, summing to 41 s.", "r²SCAN+rVV10+SOC single point with band energies (9 atoms, 72 k-points, bands at 8 k-points): 31 s on 4 vCPUs (Intel Xeon 6975P-C).", "r²SCAN+rVV10+SOC single point with band energies (9 atoms, 72 k-points, with a search for the band edges over many further k-points): 3 s on one H100 GPU.", "Together these used 8.6 vCPU-minutes and 3 s of an H100."]}}